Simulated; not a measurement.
{"formula": "Li2AuVO2", "space_group": "P-3m1", "property": "electric field gradients and quadrupole couplings", "method": {"name": "r²SCAN", "program": "dft", "known_error": "These runs use the DFT code's usual PAW data, as the ground state did."}, "notes": ["The gradients are for atoms at rest. Vzz is the tensor's principal value of largest size. A coupling is the size of eQVzz/h, for the isotope's tabulated quadrupole moment Q (Stone, IAEA, INDC(NDS)-0833, 2021). A site's number counts its element's sites in the structure's order.", "Spin–orbit coupling is left out, which can move the gradients at and beside Au. In our tests it moved some heavy elements' by next to nothing, and Bi's in Bi₂Se₃ by over half.", "The gradients are those of the magnetic state, whose order, uneven filling of the orbitals or slight distortion can give a site a gradient or an asymmetry that the structure's symmetry forbids. Where it makes a site's atoms differ, the largest is given. An NQR line leaves out the hyperfine field of that order, which would split it.", "The remaining notes are on the crystal's structure and ground state.", "Without a U, r²SCAN can turn an insulating oxide or halide with moments into a metal.", "r²SCAN can give a metal moments that are too large, or that the real one lacks, and can choose the wrong order."], "caution": "Some of these results are doubtful; see the notes after them.", "structure": {"cell": {"a": 2.881, "c": 18.426}, "sites": [["Li", "1a", 0, 0, 0], ["Li", "1b", 0, 0, 0.5], ["Li", "2d", "1/3", "2/3", 0.245], ["Au", "2d", "1/3", "2/3", 0.8844], ["V", "2d", "1/3", "2/3", 0.6318], ["O", "2c", 0, 0, 0.3026], ["O", "2d", "1/3", "2/3", 0.4297]], "relaxed_in": "r²SCAN", "starting_structure": "a calculated one, made by putting other elements into a structure from the Materials Project or the Crystallography Open Database and relaxing it with the learned potential PET-OMat"}, "values": {"sites": {"Li1": {"Vzz_1e21_V_per_m2": -0.16, "asymmetry": 0.05, "isotope": "7Li", "quadrupole_coupling_size_MHz": 0.151, "highest_NQR_line_MHz": 0.076}, "Li2": {"Vzz_1e21_V_per_m2": 0.02}, "Li3": {"Vzz_1e21_V_per_m2": -0.01}, "Au": {"Vzz_1e21_V_per_m2": 38.1, "asymmetry": 0.01, "Vzz_axis": "along c", "isotope": "197Au", "quadrupole_coupling_size_MHz": 503, "highest_NQR_line_MHz": 252}, "V": {"Vzz_1e21_V_per_m2": -3.7, "asymmetry": 0.61, "isotope": "51V", "quadrupole_coupling_size_MHz": 4.65, "highest_NQR_line_MHz": 0.958}, "O1": {"Vzz_1e21_V_per_m2": 1.0, "asymmetry": 0.51, "isotope": "17O", "quadrupole_coupling_size_MHz": 0.617, "highest_NQR_line_MHz": 0.177}, "O2": {"Vzz_1e21_V_per_m2": -0.37, "asymmetry": 0.63, "isotope": "17O", "quadrupole_coupling_size_MHz": 0.232, "highest_NQR_line_MHz": 0.065}}}, "ground_state": {"method": "r²SCAN", "program": "dft", "energy_above_hull_meV_per_atom": 60, "magnetic_order": "antiferromagnetic"}, "notes_on_the_results": {"notes": ["By Löwdin's projections in the DFT code, Au's d orbitals hold 9.79 electrons, and dxy + dx²−y² − (dxz + dyz)/2 − dz² is −0.02, with z along the axis of Vzz. These counts move charge from anions to cations, so they compare only between sites with like neighbours, and to about 0.03 electron. A positive imbalance makes Vzz more positive, but uneven p orbitals, which aren't counted, often outweigh it.", "The gradient at Au is less sure than the known error says. Those of linear gold(I) were 11 to 38% too small, and those of square-planar gold(III) up to 1.9 mm/s off, most of all where the measured one is near zero.", "At Li1, Li2, Li3, V, O1 and O2, a coarser mesh of k-points may change the gradient by up to a quarter, or by 0.04 × 10²¹ V/m² where it is small.", "At Li2 the asymmetry comes out as 0.12, and 7Li's coupling and highest NQR line as 0.018 and 0.009 MHz. Only Vzz is given as a value, and it shows only that the gradient is near zero, since in a metal so small a one may be mostly the k-mesh's noise.", "At Li3 the asymmetry comes out as 1.00, and 7Li's coupling and highest NQR line as 0.0074 and 0.0043 MHz. Only Vzz is given as a value, and it shows only that the gradient is near zero, since in a metal so small a one may be mostly the k-mesh's noise.", "Where the asymmetry is near 1, Vzz's sign and axis say little.", "The remaining notes are on the crystal's structure and ground state.", "In its magnetic order, a distortion strains the crystal by up to 0.8% and shifts atoms by up to 0.06 Å, which is averaged out in the structure that is given."]}, "run_times": {"this_property": ["r²SCAN single point with electric field gradients (24 atoms, 768 k-points, spin-polarised): 3.7 min on 16 vCPUs (Intel Xeon).", "r²SCAN single point with electric field gradients on a coarser k-mesh as a check (24 atoms, 384 k-points, spin-polarised): 2.5 min on 16 vCPUs (Intel Xeon).", "r²SCAN single point (24 atoms, 384 k-points, spin-polarised): 27 s on 16 vCPUs (AMD EPYC).", "Together these used 1.8 vCPU-hours."]}}